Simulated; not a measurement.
{"material": "amorphous Si₅₁B₂₅Zr₂₄ oxynitride with 24% N", "family": "silicate glasses and oxynitrides", "design": {"base": "Si", "second": "B", "second_percent": 25, "third": "Zr", "third_percent": 24, "fourth": null, "fourth_percent": 0, "nitrogen": 24}, "nominal_atomic_percent": {"B": 9.35, "N": 15.03, "O": 47.58, "Si": 19.07, "Zr": 8.97}, "method": "One cell of this glass, which learned potentials quenched from the melt and DFT then relaxed. One cell's values scatter about the glass's. Springs kept the hot anions from pairing. So fast a quench leaves more disorder than a real glass has, and the composition may really crystallise or unmix. VASP then calculated the cells in r²SCAN+rVV10 at one k-point, without spin. A cell counts as relaxed if no force is over 0.15 eV/Å. A learned potential proposes how the ions follow a strain or a field, and directions in which it slides are pinned. That can leave one cell's modulus a fifth too high. The moduli are Voigt's averages, an upper bound. Neighbours are counted within 1.32 times the cation's usual distance to its three nearest anions, and their means are over the cations. The mean bond length averages each kind of bond's median. The formation energy is from the elements' crystals and molecules, whose runs had their own cutoff and k-meshes, with no correction. The electrons' responses are plain r²SCAN's. The spectrum is of independent electrons on a finer mesh, with the empty bands raised by HSE06's shift. Tauc's line is fitted where α is 30,000 to 200,000 per cm, and no gap is given where it ends well below the cells' lowest transitions. The index is at 633 nm, from ε∞ in a finite field, with that spectrum's dispersion.", "check_against_measurements": {"summary": "Against measurements on dense films and bulk glasses of oxides and oxynitrides, this method's mean error, and its root-mean-square error in a change, were: density 1% low and 5% (45 cases); Young's modulus 18% low and 21% (29 cases); index 1% high and 3% (34 cases); dielectric constant κ 3% low and 37% (76 cases); Tauc gap 13% low and 23% (31 cases, and 1 with no value). Over amorphous materials of all sorts, they were 1% high and 2% for 50 bond lengths, and 1% high and 13% for 53 coordination numbers. No formation energy or thermal conductivity was compared.", "properties": {"density": {"bar": "met", "least_change_taken_as_resolved": "12%"}, "Young's modulus": {"bar": "missed, with an error in a change of 21% (23% among films), against a bar of 11% and 64% for predicting no change", "least_change_taken_as_resolved": "26%"}, "refractive index": {"bar": "missed, with an error in a change of 4.1% among films, against a bar of 3.5% and 19% for predicting no change", "least_change_taken_as_resolved": "7%"}, "dielectric constant κ": {"bar": "missed, with an error in a change of 37% (45% among films), against a bar of 15% and 90% for predicting no change", "least_change_taken_as_resolved": "57%"}, "Tauc gap": {"bar": "missed, with an error in a change of 23%, against a bar of 9% and 39% for predicting no change", "least_change_taken_as_resolved": "26%"}, "mean bond length": {"bar": "missed, with an error in a change of 2.7% among films, against a bar of 2% and 22% for predicting no change", "least_change_taken_as_resolved": "4%"}, "mean coordination number": {"bar": "missed, with an error in a change of 13% (15% among films), against a bar of 10% and 69% for predicting no change", "least_change_taken_as_resolved": "17%"}}}, "caution": "Some of these results are doubtful; see the notes after them.", "atoms_in_the_cell": {"B": 9, "N": 15, "O": 47, "Si": 19, "Zr": 9}, "density_g_per_cm3": 3.053, "youngs_modulus_gpa": 73.813, "mean_coordination": 4.162, "mean_bond_length_angstrom": 1.768, "formation_energy_ev_per_atom": -2.503, "static_dielectric_constant": 6.858, "refractive_index": 1.766, "tauc_gap_ev": 4.414, "bulk_modulus_gpa": 43.158, "shear_modulus_gpa": 30.377, "electronic_dielectric_constant": 3.038, "hse06_gap_between_levels_at_gamma_ev": 4.503, "failures": [], "structure_from_the_learned_potential": {"cubic_cell_side_angstrom": 10.969, "positions_angstrom": {"B": [[8.963, 10.357, 2.973], [6.404, 3.713, 9.587], [5.537, 5.332, 0.065], [9.458, 9.195, 0.728], [5.249, 9.085, 5.833], [9.79, 4.947, 10.424], [4.106, 2.461, 3.981], [5.42, 3.189, 1.791], [5.699, 6.022, 8.62]], "N": [[6.595, 2.381, 9.588], [6.078, 5.832, 7.218], [10.341, 7.354, 5.111], [9.941, 10.151, 1.836], [2.529, 7.98, 5.788], [4.952, 6.589, 0.291], [2.662, 2.64, 4.209], [6.124, 5.063, 9.66], [4.519, 3.557, 6.612], [3.114, 5.7, 7.012], [6.316, 10.602, 10.823], [9.219, 9.705, 10.372], [7.968, 0.089, 8.54], [1.952, 2.094, 9.452], [4.676, 3.297, 2.974]], "O": [[0.139, 1.185, 3.105], [5.65, 4.291, 0.945], [4.23, 1.291, 10.305], [0.089, 1.464, 0.555], [1.963, 9.578, 7.775], [4.21, 9.916, 6.16], [10.335, 1.633, 8.858], [9.242, 7.939, 1.181], [10.093, 5.665, 3.251], [3.522, 8.438, 1.438], [8.262, 2.619, 7.383], [10.087, 1.976, 5.188], [10.027, 9.368, 6.995], [9.211, 3.174, 2.922], [1.069, 8.234, 2.631], [9.395, 4.617, 0.754], [5.239, 8.596, 4.556], [9.384, 4.273, 9.323], [0.982, 2.654, 6.834], [0.869, 4.67, 8.369], [1.454, 5.558, 4.71], [0.645, 3.937, 2.172], [4.887, 7.103, 8.823], [1.684, 10.726, 5.494], [8.556, 0.648, 3.336], [0.874, 10.787, 9.675], [4.813, 1.586, 4.817], [1.934, 6.972, 9.366], [2.908, 3.041, 0.897], [6.137, 8.553, 6.722], [5.882, 1.974, 1.285], [1.707, 10.532, 1.569], [8.658, 9.257, 3.665], [4.393, 6.011, 4.936], [3.393, 1.416, 7.233], [5.469, 6.928, 2.681], [6.954, 6.698, 4.944], [6.994, 8.514, 9.53], [10.902, 7.042, 7.786], [10.667, 6.004, 10.313], [3.76, 3.832, 9.437], [6.01, 1.24, 7.151], [10.143, 4.703, 5.909], [8.447, 7.264, 7.098], [3.043, 9.672, 3.667], [3.037, 5.948, 2.328], [3.896, 9.418, 9.338]], "Si": [[2.788, 9.571, 5.274], [5.562, 7.059, 4.231], [6.98, 7.127, 6.54], [2.317, 9.198, 2.32], [4.685, 5.167, 6.469], [0.267, 0.319, 1.696], [7.291, 1.562, 8.097], [0.536, 1.412, 9.968], [5.824, 1.237, 10.821], [0.597, 6.162, 8.974], [4.755, 1.913, 6.403], [3.234, 2.648, 10.384], [9.953, 7.789, 6.691], [9.618, 1.813, 3.672], [2.622, 6.377, 5.515], [7.594, 10.022, 9.848], [10.728, 5.743, 4.852], [4.145, 6.895, 1.712], [10.085, 4.34, 2.185]], "Zr": [[3.01, 7.88, 8.013], [1.192, 1.608, 5.126], [10.105, 7.974, 3.037], [5.284, 8.527, 10.427], [10.073, 3.458, 7.543], [2.793, 0.062, 8.715], [2.598, 3.576, 7.764], [9.986, 10.475, 8.611], [2.602, 3.995, 2.591]]}}, "structure_relaxed_by_dft": {"cubic_cell_side_angstrom": 10.95, "positions_angstrom": {"B": [[8.925, 10.328, 2.991], [6.446, 3.712, 9.596], [5.538, 5.311, 0.056], [9.429, 9.167, 0.728], [5.263, 9.085, 5.823], [9.744, 4.96, 10.399], [4.107, 2.469, 3.98], [5.401, 3.181, 1.804], [5.72, 6.005, 8.602]], "N": [[6.602, 2.369, 9.597], [6.085, 5.825, 7.193], [10.348, 7.337, 5.091], [9.903, 10.124, 1.853], [2.544, 7.966, 5.774], [4.908, 6.55, 0.277], [2.655, 2.645, 4.207], [6.15, 5.066, 9.645], [4.517, 3.544, 6.601], [3.127, 5.693, 6.989], [6.307, 10.585, 10.791], [9.216, 9.707, 10.368], [7.978, 0.085, 8.528], [1.937, 2.097, 9.448], [4.671, 3.328, 2.99]], "O": [[0.117, 1.184, 3.117], [5.673, 4.244, 0.91], [4.215, 1.285, 10.275], [0.047, 1.457, 0.551], [1.945, 9.558, 7.753], [4.21, 9.911, 6.153], [10.306, 1.643, 8.838], [9.185, 7.911, 1.177], [10.079, 5.654, 3.237], [3.499, 8.435, 1.418], [8.221, 2.62, 7.367], [10.062, 1.986, 5.212], [10.006, 9.364, 6.943], [9.176, 3.175, 2.931], [1.065, 8.229, 2.636], [9.362, 4.617, 0.75], [5.234, 8.586, 4.549], [9.331, 4.295, 9.29], [0.977, 2.635, 6.847], [0.867, 4.663, 8.364], [1.471, 5.534, 4.685], [0.631, 3.912, 2.156], [4.898, 7.09, 8.802], [1.664, 10.696, 5.471], [8.532, 0.641, 3.364], [0.869, 10.769, 9.661], [4.804, 1.577, 4.812], [1.953, 6.95, 9.369], [2.915, 3.038, 0.906], [6.168, 8.557, 6.702], [5.827, 1.946, 1.31], [1.689, 10.535, 1.57], [8.603, 9.216, 3.669], [4.415, 6.001, 4.913], [3.364, 1.411, 7.206], [5.459, 6.945, 2.651], [6.972, 6.697, 4.913], [7.004, 8.487, 9.527], [10.928, 7.05, 7.758], [10.631, 6.015, 10.289], [3.76, 3.825, 9.416], [5.978, 1.213, 7.176], [10.147, 4.685, 5.885], [8.461, 7.235, 7.086], [3.056, 9.665, 3.654], [3.018, 5.971, 2.369], [3.885, 9.404, 9.31]], "Si": [[2.791, 9.555, 5.262], [5.577, 7.056, 4.204], [6.992, 7.116, 6.517], [2.308, 9.198, 2.312], [4.699, 5.151, 6.452], [0.237, 0.323, 1.702], [7.275, 1.55, 8.101], [0.52, 1.416, 9.953], [5.809, 1.233, 10.811], [0.602, 6.16, 8.962], [4.747, 1.899, 6.4], [3.226, 2.646, 10.371], [9.956, 7.78, 6.667], [9.579, 1.818, 3.699], [2.64, 6.363, 5.492], [7.591, 10.004, 9.838], [10.726, 5.73, 4.83], [4.121, 6.89, 1.699], [10.052, 4.331, 2.179]], "Zr": [[3.007, 7.856, 7.995], [1.197, 1.61, 5.127], [10.073, 7.966, 3.025], [5.276, 8.5, 10.398], [10.043, 3.443, 7.526], [2.786, 0.06, 8.696], [2.596, 3.581, 7.75], [9.982, 10.448, 8.584], [2.59, 4.004, 2.597]]}}, "notes_on_the_results": {"known_limit": "Over the 6 cells of amorphous Si₅₁B₂₅Zr₂₄ oxynitride with 24% N, 8 of the 55 B atoms have only two neighbours. The learned potential's fast quench often leaves such atoms, so boron's coordination here, and the properties that depend on it, needn't be a real glass's."}, "run_times": ["melt and quench on the learned potential PET-MAD-S 1.6 (with VASP's single points, to correct its pressure), 6 runs (96 to 99 atoms): 6,228 to 9,549 s each on 4 vCPUs (AMD EPYC).", "r²SCAN+rVV10 relaxation in VASP, 6 runs (96 to 99 atoms): 346 to 717 s each on 16 vCPUs (AMD EPYC).", "r²SCAN response to a field in VASP, 4 runs (96 to 99 atoms): 1,325 to 2,323 s each on 16 vCPUs (AMD EPYC).", "r²SCAN response to a field in VASP (again, by damped steps, as the Born charges had missed their sum rule), 2 runs (99 atoms): 1,783 to 3,508 s each on 16 vCPUs (AMD EPYC, Intel Xeon).", "r²SCAN+rVV10 force constants in VASP, 4 runs (96 to 99 atoms): 413 to 783 s each on 16 vCPUs (AMD EPYC).", "r²SCAN+rVV10 elastic constants in VASP, 6 runs (96 to 99 atoms): 579 to 1,729 s each on 16 vCPUs (AMD EPYC, Intel Xeon).", "HSE06 levels in VASP, 4 runs (96 to 99 atoms): 120 to 224 s each on 16 vCPUs (AMD EPYC, Intel Xeon).", "r²SCAN optical spectrum in VASP, 4 runs (96 to 99 atoms): 432 to 1,303 s each on 16 vCPUs (AMD EPYC)."]}